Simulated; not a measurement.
{"formula": "NbWMo2B4", "space_group": "Amm2", "property": "electric field gradients and quadrupole couplings", "method": {"name": "r²SCAN", "program": "dft", "known_error": "In our tests on 74 crystals, 83 quadrupole couplings of various elements lay typically 10% from the measured ones, and within 25% four times in five, though small ones can be far off."}, "notes": ["The gradients are for atoms at rest. Vzz is the tensor's principal value of largest size. A coupling is the size of eQVzz/h, for the isotope's tabulated quadrupole moment Q (Stone, IAEA, INDC(NDS)-0833, 2021). A site's number counts its element's sites in the structure's order.", "Spin–orbit coupling is left out, which can move the gradients at and beside W. In our tests it moved some heavy elements' by next to nothing, and Bi's in Bi₂Se₃ by over half.", "We haven't compared a gradient at W with measurement, so the known error doesn't cover it."], "caution": "Some of these results are doubtful; see the notes after them.", "values": {"sites": {"Nb": {"Vzz_1e21_V_per_m2": 1.07, "asymmetry": 0.44, "isotope": "93Nb", "quadrupole_coupling_size_MHz": 8.24, "highest_NQR_line_MHz": 1.35}, "W": {"Vzz_1e21_V_per_m2": 7.51, "asymmetry": 0.96}, "Mo": {"Vzz_1e21_V_per_m2": 2.08, "asymmetry": 0.61, "isotope": "95Mo", "quadrupole_coupling_size_MHz": 1.11, "highest_NQR_line_MHz": 0.312}, "B1": {"Vzz_1e21_V_per_m2": 0.29, "asymmetry": 0.34, "Vzz_axis": "along a", "isotope": "11B", "quadrupole_coupling_size_MHz": 0.285, "highest_NQR_line_MHz": 0.145}, "B2": {"Vzz_1e21_V_per_m2": -0.16, "asymmetry": 0.35, "Vzz_axis": "along b", "isotope": "11B", "quadrupole_coupling_size_MHz": 0.161, "highest_NQR_line_MHz": 0.082}, "B3": {"Vzz_1e21_V_per_m2": 0.23, "asymmetry": 1.0, "isotope": "11B", "quadrupole_coupling_size_MHz": 0.228, "highest_NQR_line_MHz": 0.132}}}, "structure": {"cell": {"a": 6.196, "b": 3.19, "c": 8.547}, "sites": [["Nb", "2a", 0, 0, 0], ["W", "2b", 0.5, 0, 0.0025], ["Mo", "4c", 0.2537, 0, 0.2912], ["B", "2a", 0, 0, 0.7054], ["B", "2b", 0.5, 0, 0.7072], ["B", "4c", 0.2524, 0, 0.5874]], "relaxed_in": "r²SCAN", "starting_structure": "a calculated one, made by putting other elements into a structure from the Materials Project or the Crystallography Open Database and relaxing it with the learned potential PET-OMat"}, "ground_state": {"method": "r²SCAN", "program": "dft", "energy_above_hull_meV_per_atom": 6, "magnetic_order": "none"}, "notes_on_the_results": {"notes": ["By Löwdin's projections, B1's p orbital along the axis of Vzz holds 0.81 electrons, and the two across it 0.90 each on average; B2's p orbital along the axis of Vzz holds 0.90 electrons, and the two across it 0.86 each on average; B3's p orbital along the axis of Vzz holds 0.88 electrons, and the two across it 0.87 each on average. These counts move charge from anions to cations, so they compare only between sites with like neighbours, and to about 0.03 electron. In our tests an imbalance of under 0.2 electron followed the gradient poorly.", "At Nb, W and Mo, a coarser mesh of k-points may change the gradient by up to a quarter, or by 0.04 × 10²¹ V/m² where it is small.", "Where the asymmetry is near 1, Vzz's sign and axis say little."]}, "run_times": {"this_property": ["r²SCAN single point with electric field gradients, 2 runs (8 atoms): 12 s (2,240 k-points) and 24 s (4,800 k-points) on 16 vCPUs (AMD EPYC).", "r²SCAN single point (8 atoms, 1,024 k-points): 30 s on 4 vCPUs (AMD EPYC).", "Together these used 12 vCPU-minutes."]}}